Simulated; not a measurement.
{"formula": "ErPdBi", "space_group": "F-43m", "property": "the elastic constants, and the bulk, shear and Young's moduli", "method": {"name": "small strains, starting from the crystal as relaxed in revPBE+D3", "program": "our DFT code", "run_in": "revPBE+D3", "as_run": ["Our DFT code strained the relaxed crystal, in revPBE+D3."], "in_general": "The cell is strained slightly along each independent direction, its atoms are relaxed, and the elastic constants are read from the stresses, in the ground state's own method and magnetic order. The moduli are Hill's means for a dense polycrystal at 0 K. They say how a perfect crystal gives at first, and nothing of when it yields or breaks. Our DFT code, VASP or ABINIT gives the forces and stresses, and our own scripts fit the constants to them. Outside our DFT code they also relax the atoms, and they correct VASP's stress for its cutoff.", "caveats": ["Our PAW files hold the 4f electrons of Er in the core, as those of a trivalent ion, so its 4f moments and levels are left out unless a method treats that shell by name."]}, "notes": ["Our DFT code strained the relaxed crystal, in revPBE+D3."], "values": {"bulk_modulus_in_GPa": 92, "shear_modulus_in_GPa": 44, "Young's_modulus_in_GPa": 113}, "structure": {"cell": {"a": 6.572}, "sites": [["Er", "4a", 0, 0, 0], ["Pd", "4c", 0.25, 0.25, 0.25], ["Bi", "4b", 0.5, 0.5, 0.5]], "relaxed_in": "revPBE+D3", "starting_structure": "a calculated one from the Materials Project"}, "notes_on_the_results": {"notes": ["Elastic constants in GPa (atoms relaxed under strains of about 2%): C₁₁ = 146, C₁₂ = 64.9, C₄₄ = 45.6.", "A polycrystal, by Hill's mean: bulk modulus 92.1 GPa, shear modulus 43.6 GPa, Young's modulus 113 GPa, Poisson's ratio 0.30."]}, "run_times": {"this_calculation": ["Our DFT code, revPBE+D3 relaxation in a fixed cell for the elastic constants, 2 runs (3 atoms, 16×16×16 k-mesh, 4 steps): 22 to 28 s each on 16 vCPUs (AMD EPYC)."]}}